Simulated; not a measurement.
{"formula": "Na2Zn3(SeO3)4", "space_group": "C2/c", "property": "relaxed structure and ground state", "method": {"name": "LAK", "program": "VASP 6.6.1", "in_general": "The crystal is relaxed with density functional theory in VASP, a plane-wave PAW code, using LAK, a meta-GGA functional, with spin. DFT starts from a learned potential's guess (PET-MAD or PET-OMat) where that lies near the starting structure, and from the starting structure too where the guess goes far. A few collinear magnetic orders are tried wherever a moment survives, and the relaxation keeps the starting symmetry unless such an order lowers it. All this is at 0 K, for perfectly ordered crystals, without zero-point energy, spin–orbit coupling, a Hubbard U or long-range dispersion forces. VASP gives the energies, forces and stresses, and our own optimiser moves the atoms and the cell, with the stress corrected for the finite cutoff."}, "structure": {"cell": {"a": 12.207, "b": 6.75, "c": 14.664, "beta": 90.41}, "sites": [["Na", "8f", 0.1293, 0.1331, 0.4667], ["Zn", "4e", 0, 0.2366, 0.25], ["Zn", "8f", 0.0072, 0.3088, 0.8687], ["Se", "8f", 0.1409, 0.3309, 0.0675], ["Se", "8f", 0.1833, 0.1006, 0.7332], ["O", "8f", 0.0321, 0.4037, 0.1398], ["O", "8f", 0.0667, 0.2076, 0.986], ["O", "8f", 0.1031, 0.089, 0.6369], ["O", "8f", 0.1276, 0.3072, 0.7814], ["O", "8f", 0.1277, 0.0882, 0.2976], ["O", "8f", 0.1748, 0.4525, 0.5213]], "relaxed_in": "LAK", "starting_structure": "a measured one from the Crystallography Open Database", "before_relaxation": {"space_group": "C2/c", "cell": {"a": 12.141, "b": 6.731, "c": 14.552, "beta": 90.17}, "sites": [["Na", "8f", 0.1274, 0.1345, 0.463], ["Zn", "4e", 0, 0.2201, 0.25], ["Zn", "8f", 0.005, 0.3173, 0.8678], ["Se", "8f", 0.1392, 0.3296, 0.0681], ["Se", "8f", 0.1821, 0.1061, 0.7315], ["O", "8f", 0.0286, 0.393, 0.1397], ["O", "8f", 0.0703, 0.2133, 0.9828], ["O", "8f", 0.1, 0.0855, 0.6373], ["O", "8f", 0.1248, 0.3113, 0.7776], ["O", "8f", 0.1312, 0.0825, 0.2971], ["O", "8f", 0.1694, 0.4487, 0.5275]]}}, "values": {"volume_Å3_per_atom": 14.38, "density_g_per_cm3": 4.12, "formation_energy_eV_per_atom": -1.376, "band_gap_eV": 4.16, "least_direct_gap_eV": 4.22, "magnetic_order": "none"}, "measured": ["Measured at 293 K: a = 12.141 Å, b = 6.731 Å, c = 14.552 Å and β = 90.17° (Lü et al., Journal of Solid State Chemistry, 2016; COD 1560651). The relaxed volume is 1.6% larger. In the measured cell, the relaxed fractional coordinates put every atom within 0.12 Å of its measured place."], "notes_on_the_results": {"notes": ["Relaxed Na₂Zn₃(SeO₃)₄: space group C2/c, 42 atoms in the primitive cell, 14.38 Å³ per atom, 4.12 g/cm³", "Neighbours: Na has 7 O (6 at 2.36 to 2.55 and 1 at 3.10 Å) [1 more O at 3.54 Å]. Zn1 has 4 O (2 at 1.98 and 2 at 2.01 Å) [ZnO₄ tetrahedron, angles 99 to 119°]. Zn2 has 5 O (4 at 1.96 to 2.00 and 1 at 2.74 Å) [1 more O at 2.92 Å]. Se1 and Se2 have 3 O at 1.67 to 1.77 Å [SeO₃ trigonal pyramid]. O1 has 1 Se at 1.77 Å, 2 Zn at 2.00 and 2.01 Å and 1 Na at 3.10 Å. O2 has 1 Se at 1.71 Å, 1 Zn at 1.98 Å (Se–O–Zn 129°) and 2 Na at 2.44 and 2.55 Å. O3 and O5 have 1 Se at 1.71 to 1.73 Å, 1 Zn at 1.98 to 2.00 Å (Se–O–Zn 112 to 120°) and 1 Na at 2.50 to 2.54 Å. O4 has 1 Se at 1.71 Å and 2 Zn at 1.96 and 2.74 Å. O6 has 1 Se at 1.67 Å and 2 Na at 2.36 and 2.47 Å. The shortest Na–Zn distance is 3.17 Å, Na–Se 3.47 Å, Na–Na 3.48 Å and Zn–Zn 3.48 Å.", "Formation energy: −1.376 eV per atom, from bcc Na (space group Im-3m), hcp Zn (space group P6_3/mmc), trigonal Se (space group P3_121) and O₂ molecules.", "Magnetism: no moments survive from a start with parallel spins.", "Band gap (LAK): 4.16 eV, indirect, from the zone-boundary point k = (1, 0, 0) to a point near k = (0.17, 0, −0.17). The least direct gap is 4.22 eV, at a point near k = (0.9, 0, −0.31). Here k is in the reciprocal axes of the conventional cell."]}, "run_times": {"this_calculation": ["The learned potential PET-MAD, first guess at the structure, which DFT may not use (42 atoms): 13 s on 4 vCPUs (Intel Xeon).", "VASP, LAK single point, 2 runs (42 atoms): 10 min (9 k-points, spin-polarised, light settings) and 15 min (30 k-points) on 16 vCPUs (AMD EPYC).", "The learned potential PET-OMat, finite-difference Hessian to precondition DFT's relaxation (42 atoms): 19 s on 4 vCPUs (AMD EPYC).", "VASP, LAK relaxation (42 atoms, 9 k-points, 12 steps): 67 min on 16 vCPUs (AMD EPYC).", "VASP, LAK single point with band energies (42 atoms, 16 k-points, bands at 103 k-points): 72 min on 16 vCPUs (AMD EPYC).", "Together these used 44 vCPU-hours."]}}